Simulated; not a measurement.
{"material": "amorphous SiO₂/largely crystalline HfO₂ with an oxide layer of 75% Y and 25% Lu", "family": "dipole layers between amorphous silica and largely crystalline hafnia", "design": {"dopant": "Y", "codopant": "Lu", "share": 25}, "added_cations_1e14_per_cm2": {"Lu": 1.81, "Y": 5.44}, "method": "Learned potentials made this structure. NEP89 quenched the two films, and PET-MAD relaxed them, and then, with every mass set to 25 u, melted the middle of the stack at 5000 K, held it at 3200 K for 4.5 ps, cooled it to 1400 K in 9 ps and then to 100 K, and relaxed it. r²SCAN at 500 eV (PAW, Γ point, dipole correction) then relaxed it for up to 12 steps, towards 0.12 eV/Å. Atoms tagged 0 stayed where the potentials put them, and those tagged 2 moved as one body. The undoped stacks' and crystalline oxides' values were calculated beforehand in the DFT code, with the same PAW files. A threshold shift is the vacuum step of a blank, which is the same stack with a layer of HfO₂, less this stack's.", "check_against_measurements": "This method missed its check: for six elements, differences between mean shifts were 0.32 V off, where 0.25 was allowed and predicting no change gives 0.44. That supports a large change's direction, and not its size. The other quantities are unchecked. No measured shift was compared for Lu. Measured with Y alone, in other stacks: −0.14 V for 0.1 nm of its oxide, and −0.22 V for 0.7 nm (Zheng et al., IEEE Transactions on Electron Devices, 2022).", "limits": "There is no silicon channel, gate metal or fixed charge, and the layer was put at the interface by hand. The potentials have no explicit long-range electrostatics. PET-MAD's energies favour large dipoles more than r²SCAN's do, so it probably exaggerates differences between layers. The slab's free faces can set its gap. The melt's height is fixed by an assumed volume for each oxide, which the added thickness mostly repeats.", "note": "This is one small glass. Its step scatters from glass to glass by 0.6 to 1.2 V, depending on the layer, so only the mean of many is a prediction. A state's shares are as the DFT code divides it among the atoms, and another division would give other shares.", "zero_of_the_shifts": "The blank only adds HfO₂ to HfO₂, which should shift nothing, yet its vacuum step lies 0.26 ± 0.05 V from that of the stack with no layer, for an unknown cause. So the zero of these shifts is unsure by about that much, and those from the blank were mostly more negative than the measured ones.", "threshold_shift_of_all_cells_V": {"mean": -0.288, "standard_error": 0.077, "cells": 128, "mean_from_the_stack_with_no_layer": -0.024}, "r2SCAN": {"vacuum_step_hafnia_less_silica_eV": 0.44, "slab_gap_eV": 3.45, "highest_filled_state_shares": {"O": 0.94, "Si": 0.0, "Hf": 0.05, "Lu": 0.0, "Y": 0.01}, "lowest_empty_state_shares": {"O": 0.69, "Si": 0.29, "Hf": 0.01, "Lu": 0.0, "Y": 0.01}, "threshold_shift_V": -2.033, "largest_force_left_eV_per_angstrom": 0.111, "dopants": {"Lu": {"effective_coordination_number": 5.27, "oxygen_bond_angstrom": 2.218, "share_of_its_oxygens_on_Si": 0.2, "share_of_its_oxygens_on_Hf": 0.9}, "Y": {"effective_coordination_number": 5.42, "oxygen_bond_angstrom": 2.266, "share_of_its_oxygens_on_Si": 0.48, "share_of_its_oxygens_on_Hf": 0.63}}, "Si_O_Si_bridges": 42, "oxygens_on_one_Si": 12, "O_O_bonds": 0}, "structure_from_the_learned_potentials": {"cell_angstrom": [10.5, 10.5, 29.0], "elements": "O O O Si O Si O Si O O O Si Si O Si O Si O O Si O O O Si Si O O O Si Si O Si O Si O Si O Si O Si O O Si O Si O O O O Si O O O O O O O O O O Si O Si O Si O O O O O Si O O O O O Hf O Hf Hf Hf Hf O O O O Hf O O Hf O O Hf O O Hf O O Hf O O O Hf O O O O Hf O Hf Hf O O O Hf O Hf O Hf O Hf O O Hf O O O O O O O O O O Hf Hf O Hf O Hf O O Hf O O O O Lu Y O O O Y O Lu O O Y O Y O Y Y O", "tags": "00010110010111000001011011011100011010101001101101001010110000110101000111112111221121212222221222112111212122122211121211122221211211212212211211111111111111111111", "positions_angstrom": [[5.747, 2.725, 7.579], [1.735, 3.892, 5.61], [0.318, 4.396, 7.757], [6.35, 2.988, 9.112], [6.294, 5.914, 7.439], [5.251, 3.999, 11.918], [0.845, 3.966, 10.402], [0.259, 4.372, 6.129], [9.318, 0.576, 5.348], [6.592, 3.757, 12.817], [5.131, 6.697, 5.343], [9.801, 7.514, 10.584], [0.562, 5.081, 9.241], [0.062, 6.936, 14.651], [8.843, 1.992, 6.009], [10.344, 5.91, 5.726], [7.461, 5.685, 8.541], [9.013, 8.357, 5.988], [1.593, 8.544, 7.712], [6.83, 8.056, 10.33], [6.5, 4.325, 5.388], [5.931, 8.984, 9.327], [0.508, 2.354, 12.742], [5.953, 2.95, 5.99], [1.803, 7.838, 9.15], [6.2, 8.318, 11.762], [3.918, 0.04, 8.575], [9.862, 6.014, 9.948], [0.41, 6.479, 13.143], [4.401, 9.008, 8.833], [9.634, 3.344, 5.519], [9.035, 6.769, 6.19], [1.346, 0.962, 8.381], [0.081, 1.383, 14.031], [4.04, 3.398, 12.88], [6.416, 5.857, 5.809], [0.581, 8.35, 10.067], [2.049, 9.017, 6.23], [7.185, 1.75, 9.726], [10.226, 0.905, 8.412], [6.955, 6.514, 9.835], [4.352, 7.884, 7.682], [3.193, 3.701, 6.338], [1.77, 6.208, 9.084], [8.464, 1.688, 10.755], [0.735, 9.336, 5.372], [3.244, 8.34, 9.879], [5.108, 5.617, 12.039], [9.304, 1.963, 7.578], [4.221, 3.298, 14.547], [8.743, 6.346, 7.763], [9.842, 10.011, 7.685], [0.027, 4.938, 12.739], [4.4, 3.028, 5.425], [8.453, 8.458, 10.405], [3.531, 5.275, 6.819], [5.325, 3.479, 10.331], [10.082, 10.365, 13.57], [7.236, 1.981, 5.673], [2.794, 10.474, 6.337], [9.833, 9.723, 6.085], [7.792, 6.409, 5.235], [0.009, 3.596, 11.809], [9.036, 3.146, 11.252], [3.943, 6.858, 6.445], [9.691, 0.957, 9.943], [7.516, 4.09, 8.858], [9.863, 7.431, 12.202], [2.828, 7.73, 5.632], [3.059, 2.506, 7.46], [2.815, 0.906, 7.69], [5.09, 1.925, 14.833], [4.81, 7.288, 14.062], [9.563, 9.079, 16.189], [2.336, 2.57, 19.882], [6.892, 10.168, 14.283], [0.527, 5.587, 23.335], [5.089, 9.942, 16.673], [7.473, 2.072, 19.443], [0.334, 1.906, 19.424], [2.278, 8.252, 22.23], [7.526, 5.588, 23.335], [7.952, 0.906, 12.071], [9.225, 2.868, 20.189], [7.528, 6.84, 21.751], [8.276, 5.642, 17.58], [9.276, 8.251, 22.233], [5.662, 2.851, 20.11], [7.525, 4.116, 21.947], [5.773, 3.0, 22.237], [0.526, 9.366, 21.947], [9.275, 4.44, 23.762], [7.528, 0.336, 23.341], [7.524, 1.59, 21.759], [9.031, 1.077, 18.5], [0.526, 0.335, 23.341], [5.781, 9.688, 23.762], [2.276, 4.438, 23.764], [4.178, 1.534, 19.595], [9.44, 5.571, 19.825], [7.529, 9.369, 21.944], [5.757, 7.974, 20.143], [5.44, 8.994, 14.985], [6.262, 6.789, 16.077], [5.771, 1.632, 23.713], [6.223, 0.499, 19.175], [2.274, 6.88, 23.702], [6.199, 5.018, 17.149], [5.776, 6.883, 23.705], [4.025, 5.588, 23.333], [6.328, 5.813, 14.089], [4.023, 4.115, 21.945], [9.274, 9.687, 23.765], [9.278, 1.63, 23.713], [2.294, 9.08, 18.51], [1.384, 0.941, 14.915], [7.839, 6.699, 19.554], [2.274, 1.628, 23.716], [0.622, 6.557, 19.701], [5.774, 4.442, 23.759], [3.365, 0.832, 15.783], [3.631, 1.812, 17.652], [3.847, 9.905, 14.31], [2.274, 2.998, 22.24], [0.526, 6.839, 21.75], [4.027, 6.84, 21.749], [2.279, 9.686, 23.76], [6.12, 5.678, 19.143], [9.279, 6.881, 23.707], [0.425, 3.145, 17.795], [0.927, 0.012, 19.037], [0.526, 1.588, 21.758], [2.224, 5.4, 19.283], [2.285, 7.887, 20.178], [9.274, 3.0, 22.239], [4.126, 6.35, 19.46], [4.023, 1.589, 21.758], [5.779, 8.252, 22.231], [4.271, 4.929, 17.825], [4.028, 0.335, 23.34], [4.031, 9.368, 21.946], [9.314, 8.147, 20.122], [5.637, 9.181, 18.527], [0.526, 4.115, 21.948], [3.845, 10.109, 19.339], [7.649, 4.64, 15.293], [1.894, 6.936, 12.714], [9.025, 3.601, 16.731], [8.233, 9.228, 12.878], [7.205, 3.162, 17.713], [5.015, 4.584, 15.148], [4.015, 7.795, 18.13], [9.483, 9.464, 18.342], [9.348, 2.153, 14.855], [2.554, 3.708, 17.715], [7.649, 7.351, 13.971], [7.514, 8.298, 18.104], [7.214, 1.917, 13.994], [2.314, 9.748, 16.603], [8.536, 7.148, 16.009], [0.671, 7.801, 18.092], [3.939, 7.424, 12.197], [0.841, 9.137, 15.099], [2.899, 3.023, 15.442]]}, "structure_after_r2SCAN": {"cell_angstrom": [10.5, 10.5, 29.0], "elements": "O O O Si O Si O Si O O O Si Si O Si O Si O O Si O O O Si Si O O O Si Si O Si O Si O Si O Si O Si O O Si O Si O O O O Si O O O O O O O O O O Si O Si O Si O O O O O Si O O O O O Hf O Hf Hf Hf Hf O O O O Hf O O Hf O O Hf O O Hf O O Hf O O O Hf O O O O Hf O Hf Hf O O O Hf O Hf O Hf O Hf O O Hf O O O O O O O O O O Hf Hf O Hf O Hf O O Hf O O O O Lu Y O O O Y O Lu O O Y O Y O Y Y O", "tags": "00010110010111000001011011011100011010101001101101001010110000110101000111112111221121212222221222112111212122122211121211122221211211212212211211111111111111111111", "positions_angstrom": [[5.747, 2.725, 7.579], [1.735, 3.892, 5.61], [0.318, 4.396, 7.757], [6.362, 2.972, 9.084], [6.294, 5.914, 7.439], [5.134, 3.958, 11.691], [0.966, 3.832, 10.233], [0.259, 4.372, 6.129], [9.318, 0.576, 5.348], [6.521, 3.668, 12.504], [5.131, 6.697, 5.343], [9.796, 7.393, 10.6], [0.614, 5.045, 9.217], [0.098, 6.406, 14.602], [8.843, 1.992, 6.009], [10.344, 5.91, 5.726], [7.461, 5.685, 8.541], [9.013, 8.357, 5.988], [1.593, 8.544, 7.712], [6.814, 8.019, 10.387], [6.5, 4.325, 5.388], [5.924, 8.95, 9.361], [0.78, 2.1, 12.432], [5.953, 2.95, 5.99], [1.793, 7.828, 9.154], [6.16, 8.279, 11.802], [3.918, 0.04, 8.575], [9.884, 5.912, 9.92], [0.48, 6.227, 13.075], [4.396, 9.0, 8.851], [9.634, 3.344, 5.519], [9.035, 6.769, 6.19], [1.346, 0.962, 8.381], [0.365, 1.081, 13.689], [3.94, 3.267, 12.595], [6.416, 5.857, 5.809], [0.549, 8.272, 10.075], [2.049, 9.017, 6.23], [7.216, 1.761, 9.72], [10.226, 0.905, 8.412], [6.952, 6.495, 9.836], [4.352, 7.884, 7.682], [3.193, 3.701, 6.338], [1.792, 6.198, 9.065], [8.504, 1.652, 10.728], [0.735, 9.336, 5.372], [3.219, 8.345, 9.867], [4.981, 5.558, 11.833], [9.304, 1.963, 7.578], [4.191, 2.998, 14.213], [8.743, 6.346, 7.763], [9.842, 10.011, 7.685], [0.342, 4.709, 12.566], [4.4, 3.028, 5.425], [8.458, 8.362, 10.471], [3.531, 5.275, 6.819], [5.201, 3.43, 10.126], [10.409, 10.098, 13.13], [7.236, 1.981, 5.673], [2.794, 10.474, 6.337], [9.833, 9.723, 6.085], [7.792, 6.409, 5.235], [0.208, 3.388, 11.643], [9.157, 3.078, 11.221], [3.943, 6.858, 6.445], [9.716, 0.907, 9.925], [7.516, 4.09, 8.858], [9.871, 7.167, 12.199], [2.828, 7.73, 5.632], [3.059, 2.506, 7.46], [2.815, 0.906, 7.69], [5.05, 1.59, 14.338], [4.874, 6.896, 14.025], [9.702, 8.764, 15.632], [2.629, 2.047, 19.412], [7.112, 10.138, 14.172], [0.821, 5.068, 22.841], [5.28, 9.488, 16.209], [7.762, 1.5, 19.021], [0.612, 1.36, 18.994], [2.572, 7.733, 21.736], [7.819, 5.069, 22.841], [8.045, 0.822, 12.008], [9.502, 2.362, 19.705], [7.821, 6.321, 21.257], [8.544, 5.112, 17.169], [9.57, 7.732, 21.739], [5.954, 2.323, 19.615], [7.818, 3.597, 21.453], [6.067, 2.481, 21.743], [0.819, 8.847, 21.453], [9.568, 3.921, 23.268], [7.821, -0.184, 22.847], [7.818, 1.07, 21.265], [9.321, 0.533, 18.098], [0.82, -0.184, 22.847], [6.074, 9.169, 23.268], [2.57, 3.919, 23.271], [4.471, 1.004, 19.126], [9.72, 5.063, 19.383], [7.822, 8.85, 21.45], [6.034, 7.476, 19.65], [5.765, 8.682, 14.521], [6.494, 6.125, 15.836], [6.065, 1.113, 23.22], [6.482, -0.044, 18.72], [2.568, 6.361, 23.209], [6.445, 4.39, 16.846], [6.07, 6.364, 23.211], [4.318, 5.069, 22.839], [6.34, 5.49, 13.878], [4.316, 3.596, 21.451], [9.568, 9.168, 23.271], [9.571, 1.111, 23.22], [2.571, 8.549, 17.994], [1.674, 0.548, 14.522], [8.116, 6.18, 19.107], [2.567, 1.109, 23.222], [0.866, 6.089, 19.212], [6.067, 3.923, 23.265], [3.58, 0.394, 15.363], [3.888, 1.306, 17.171], [4.109, 9.421, 13.705], [2.568, 2.478, 21.746], [0.819, 6.32, 21.256], [4.32, 6.321, 21.256], [2.572, 9.167, 23.266], [6.403, 5.144, 18.779], [9.572, 6.362, 23.213], [0.684, 2.624, 17.405], [1.226, -0.508, 18.526], [0.82, 1.069, 21.264], [2.447, 4.924, 18.813], [2.566, 7.382, 19.671], [9.568, 2.481, 21.745], [4.371, 5.851, 19.026], [4.317, 1.07, 21.264], [6.072, 7.733, 21.737], [4.54, 4.364, 17.518], [4.322, -0.184, 22.846], [4.324, 8.849, 21.453], [9.605, 7.637, 19.62], [5.878, 8.657, 18.058], [0.82, 3.596, 21.454], [4.105, 9.59, 18.838], [7.761, 3.991, 14.882], [1.853, 7.055, 12.834], [9.343, 3.174, 16.377], [8.453, 9.196, 12.893], [7.51, 2.57, 17.263], [5.124, 4.153, 14.856], [4.287, 7.265, 17.648], [9.77, 8.978, 17.847], [9.665, 1.825, 14.535], [2.775, 3.222, 17.356], [7.544, 7.281, 13.859], [7.791, 7.803, 17.623], [7.301, 1.931, 13.852], [2.582, 9.222, 16.075], [8.667, 6.774, 15.73], [0.905, 7.332, 17.567], [3.928, 7.512, 12.282], [1.062, 8.711, 14.64], [2.915, 2.745, 15.145]]}, "run_times": ["melt and quench of 2 cells with the learned potential PET-MAD, 64 runs (164 atoms): 2,551 to 5,134 s each on 4 vCPUs (AMD EPYC, Intel Xeon).", "r²SCAN relaxation, 128 runs (164 atoms): 140 to 786 s each on 16 vCPUs (AMD EPYC, Intel Xeon).", "HSE06 single point, 4 runs (164 atoms): 558 to 772 s each on 16 vCPUs (AMD EPYC)."]}